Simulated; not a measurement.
{"formula": "CsTlAgCl4", "space_group": "Cmcm", "property": "optical response and colour of a metal", "method": {"name": "r²SCAN+rVV10", "program": "dft", "known_error": "In our tests on 21 metals, its reflectance near 633 nm missed the measured one by 4 percentage points in the median, but by 19 to 28 in copper, TiN and AuAl₂, and in an earlier test by 38 in VN."}, "notes": ["The spectrum is that of independent particles, without local fields or spin–orbit coupling. The free electrons' damping isn't calculated, but taken as 0.1 eV. The transitions between bands are smeared by 0.1 eV, and their lifetimes, which would smooth peaks and dips, are left out.", "A reflectance is a flat surface's at normal incidence, and the colour is that of its mirror reflection in daylight. They and ε are means over polarisations. The film is free-standing and has that mean ε, and the sunlight is AM1.5G. The sphere is far smaller than the wavelength, and a value for a range is a mean over photon energy. The dip is the lowest clear local minimum from 390 to 750 nm, and its place is only rough.", "The lowest plasmon is taken as the first energy at which ε₁ rises through zero with an ε₂ under 2, or under 5 if that zero is sharp. The strongest peak of energy loss can lie far higher."], "structure": {"cell": {"a": 7.094, "b": 16.418, "c": 7.104}, "sites": [["Cs", "4c", 0, 0.1037, 0.25], ["Tl", "4c", 0, 0.3892, 0.25], ["Ag", "4c", 0, 0.746, 0.25], ["Cl", "4c", 0, 0.5856, 0.25], ["Cl", "4c", 0, 0.9036, 0.25], ["Cl", "8d", 0.25, 0.25, 0]], "relaxed_in": "r²SCAN+rVV10", "starting_structure": "a calculated one from the Alexandria database"}, "values": {"unscreened_plasma_energy_of_free_electrons_eV": 1.77, "least_unscreened_plasma_energy_over_polarisations_eV": 0.32, "polarisation_of_plasmon_and_onset": "along c", "lowest_plasmon_eV": 1.59, "interband_onset_eV": null, "width_of_clear_window_above_plasmon_eV": 0.35, "reflectance_percent": {"450 nm": 8, "550 nm": 4, "633 nm": 10, "650 nm": 10}, "permittivity_at_633_nm": {"ε1": 1.4, "ε2": 2.1}, "dip_in_reflectance": {"wavelength_nm": 560, "reflectance_percent": 4}, "interband_ε2": {"0.5 eV": 15, "0.75 eV": 4.9, "1 eV": 1.7, "1.25 eV": 2.2, "1.5 eV": 1.4, "2 eV": 1.8, "3 eV": 0.82, "5 eV": 1.8}, "colour_CIELAB": {"L*": 27, "a*": 16, "b*": -9, "C*": 18}, "sunlight_absorbed_by_an_opaque_piece_percent": 73, "daylight_through_a_10_nm_film_percent": 90, "width_of_hyperbolic_range_eV": 0.5, "absorption_of_a_small_sphere_in_water_um2_per_um3": {"400 to 700 nm": 6.9, "700 to 1350 nm": 22}, "mean_interband_ε2_from_800_to_2500_nm": 4.6}, "ground_state": {"method": "r²SCAN+rVV10", "program": "dft", "energy_above_hull_meV_per_atom": 84, "magnetic_order": "none"}, "notes_on_the_results": {"notes": ["The free electrons' plasma energy is 1.77 eV (2.1 along a, 0.3 along b and 2.2 along c). The plasmon is given for light polarised along c, where the crystal conducts best. With the transitions between bands, the lowest plasmon lies at 1.59 eV, where that polarisation's ε₁ rises through zero and ε₂, with the free electrons' part, is 0.35. By axis, the lowest plasmons are: 1.57 eV along a, none under 8 eV along b and 1.59 eV along c.", "Up to 8 eV, the mean ε₂ of the transitions between bands has local peaks of 15 at 0.5 eV, 2.2 at 1.9 eV, 0.94 at 2.8 eV and 4.2 at 5.5 eV. For light polarised along c, the ε₂ of the transitions between bands is already over 1 at 0.3 eV, the lowest energy that is looked at, so no onset is given. But it falls under 1 higher up. Counting only energies below 5 eV, it stays there longest from 1.99 eV, and that stretch ends at 4.88 eV. It stays under 1 from the plasmon up to 1.94 eV, which is a clear window of 0.35 eV.", "At 633 nm, by axis, ε is 1.4 + 1.0i along a, 1.6 + 4.2i along b and 1.3 + 1.1i along c. Depending on the polarisation, it reflects 4% along a, 22% along b and 5% along c, a contrast of 18 points.", "Between 0.5 and 5 eV, a small sphere of it in water absorbs with its most prominent peak at 1.23 eV, where its cross-section for each volume is 63 μm² per μm³ and ε is −3.0 + 1.1i for the polarisation that absorbs most. The sphere's plasmon needs ε₁ near −3.5 and a small ε₂.", "From 0.65 eV to 1.15 eV the crystal is hyperbolic: ε₁ is negative for one polarisation and positive for another, and in both larger in size than ε₂. The loss matters least at 0.96 eV, where ε is −7.2 + 2.1i along a, 9.1 + 1.3i along b and −7.3 + 2.2i along c. Its lower end is set by the negative ε₁, and just beyond it ε is −19 + 20i along a. Its upper end is set by the positive ε₁, and just beyond it ε is 6.3 + 6.7i along b. The next widest such range is from 1.31 to 1.52 eV."]}, "run_times": {"this_property": ["r²SCAN+rVV10 single point with independent-particle optics (14 atoms, 144 k-points, 36-point k-mesh for the optics, 182 bands, k·p interpolation between the k-points): 45 s on 16 vCPUs (Intel Xeon)."]}}